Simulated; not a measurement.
{"formula": "Ba2Nd2Cu2Ti2O11", "space_group": "P4/mmm", "property": "orbital make-up of the electronic states", "method": {"name": "r²SCAN+U (U = 3 eV on Cu and 1.4 eV on Ti), with Löwdin's projections of the states", "program": "our DFT code", "known_error": "In our tests on eleven compounds of Cr to Ni, VASP's U, which acts on other orbitals than our DFT code's, gave the d states 1 to 9 points more of the valence edge, in one made the lowest empty state another band's, and moved the d states' centre up by up to 0.4 eV and the anion's p down by up to 0.6 in the five where those were compared, while another choice of orbitals often changes a share by 10 to 60% of itself."}, "notes": ["Our DFT code projects the states on free atoms' orbitals, made orthogonal by Löwdin's method, and our own script averages over energy, so counts and shares are approximate.", "A shell's centre is the mean energy of the middle 80% of its filled states, over all its element's atoms, and its marks are the means around their 10% and 90% points. Its count includes its share of the bonds, so a formally empty shell has one too.", "What a shell has below the lowest energy that is counted, as in the 2s bands of N, O and F, is left out, so its count can be short.", "Energies are from the valence-band top, and states are counted down to −12 eV, or −17 for Ba 5p. A shell may have gaps between its marks, so its centre is a mean and needn't be a level. Weight in a distant band can pull a mark far out, and the centre too.", "The U lowers the filled states of the shell that it acts on and raises the empty ones, so these figures depend on its size.", "The shares of the highest filled and the lowest empty state are means over any states that are degenerate with them. Those within 0.3 eV can differ, since a flatter band nearby can outweigh that state.", "The rest of the states lies in shells that aren't named, such as most elements' outer s, or in no orbital, as between the atoms. Most metals' empty p shells aren't projected on, so their neighbours' counts and shares take in part of that weight.", "The empty d shell of Ba is projected on for the shares, and not for the counts.", "The d shells of Ba and Nd are wide enough to take in part of the neighbours' states, so their weight in the filled states can be too high.", "These states are calculated without spin–orbit coupling, which would split Ba 5p.", "The remaining notes are on the crystal's structure and ground state.", "Nd is calculated as trivalent, with its 4f electrons held in the core, so their moment and levels are left out. Its PAW file is pslibrary's, regenerated with an added f projector that was set by agreement with VASP.", "In our tests on ten oxides and oxychlorides of divalent Cu, the gap in r²SCAN with a U missed measured ones by 0.4 eV on average, and was from 1.0 too narrow to 0.4 too wide.", "r²SCAN+U can choose the wrong magnetic order, or give one to a crystal that really has none."], "caution": "The crystal's structure or ground state is in some doubt; see the notes after the results.", "structure": {"cell": {"a": 3.914, "c": 15.818}, "sites": [["Ba", "2g", 0, 0, 0.2671], ["Nd", "1a", 0, 0, 0], ["Nd", "1b", 0, 0, 0.5], ["Cu", "2h", 0.5, 0.5, 0.3914], ["Ti", "2h", 0.5, 0.5, 0.1263], ["O", "1c", 0.5, 0.5, 0], ["O", "2h", 0.5, 0.5, 0.2431], ["O", "4i", 0, 0.5, 0.1132], ["O", "4i", 0, 0.5, 0.4035]], "relaxed_in": "r²SCAN+U (U = 3 eV on Cu and 1.4 eV on Ti)", "starting_structure": "a measured one from the Crystallography Open Database"}, "values": {"filled_shells": {"Ba 5p": {"electrons_per_atom": 5.9, "centre_eV": -11.11, "lower_mark_eV": -11.4, "upper_mark_eV": -10.0}, "Nd 5d": {"electrons_per_atom": 1.2, "centre_eV": -3.11, "lower_mark_eV": -5.0, "upper_mark_eV": -1.4}, "Cu 3d": {"electrons_per_atom": 9.2, "centre_eV": -3.65, "lower_mark_eV": -5.3, "upper_mark_eV": -1.3}, "Ti 3d": {"electrons_per_atom": 1.9, "centre_eV": -3.71, "lower_mark_eV": -4.8, "upper_mark_eV": -1.9}, "O 2p": {"electrons_per_atom": 5.1, "centre_eV": -2.55, "lower_mark_eV": -4.7, "upper_mark_eV": -0.9}}, "shares_within_0.3_eV_of_the_valence_band_top_percent": {"O 2p": 73, "Cu 3d": 22, "Nd 5d": 1, "the rest": 4}, "shares_within_0.3_eV_of_the_conduction_band_bottom_percent": {"Cu 3d": 67, "O 2p": 19, "Nd 5d": 1, "the rest": 14}, "shares_of_the_highest_filled_state_percent": {"O 2p": 75, "Cu 3d": 21, "Nd 5d": 1, "the rest": 3}, "shares_of_the_lowest_empty_state_percent": {"Cu 3d": 70, "O 2p": 14, "Nd 5d": 1, "the rest": 16}}, "ground_state": {"method": "r²SCAN+U", "program": "our DFT code", "energy_above_hull_meV_per_atom": 0, "magnetic_order_without_4f_moments": "antiferromagnetic"}, "notes_on_the_results": {"notes": ["The highest energy at which Ba 5p holds most of the states is −10.74 eV, and the next band begins 4.20 eV above that.", "The remaining notes are on the crystal's structure and ground state.", "The electrons with a U may settle in several states, and this is the lowest that a search found in this cell."]}, "run_times": {"this_property": ["Our DFT code, r²SCAN+U single point with density of states, 2 runs (38 atoms, 75 k-points, 400-point k-mesh for the density of states, spin-polarised): 2.3 to 2.6 min each on 16 vCPUs (AMD EPYC).", "Of these, the runs added for the analysis of the shells (methods run: r²SCAN+U) used 36 vCPU-minutes.", "Of these, the runs added for the analysis of the band edges (methods run: r²SCAN+U) used 42 vCPU-minutes.", "A calculation may also rest on runs that weren't added for it."]}}